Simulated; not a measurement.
{"formula": "BaH6F8", "space_group": "P-62c", "property": "band gap", "method": {"name": "HSE06, without phonons or spin–orbit coupling, but for the values that name the coupling", "program": "dft"}, "structure": {"cell": {"a": 7.787, "c": 12.437}, "sites": [["Ba", "4f", "1/3", "2/3", 0.0621], ["H", "6g", 0.1729, 0, 0], ["H", "6h", 0.0321, 0.3202, 0.25], ["H", "12i", 0.1077, 0.7258, 0.6642], ["F", "2a", 0, 0, 0], ["F", "6g", 0.3008, 0, 0], ["F", "6h", 0.169, 0.438, 0.25], ["F", "6h", 0.3125, 0.1517, 0.25], ["F", "12i", 0.0669, 0.6285, 0.6039]], "relaxed_in": "r²SCAN", "starting_structure": "a calculated one from the Materials Project"}, "values": {"band_gap_eV": 10.11, "gap_type": "indirect, but nearly direct", "valence_top_at": "K", "conduction_bottom_at": "Γ", "least_direct_gap_eV": 10.13, "least_direct_gap_at": "Γ", "band_gap_with_spin_orbit_eV": 10.11}, "ground_state": {"method": "r²SCAN", "program": "dft", "energy_above_hull_meV_per_atom": 0, "band_gap_eV": 8.64, "magnetic_order": "none"}, "notes_on_the_results": {"notes": ["Spin–orbit coupling doesn't change the gap in r²SCAN on this structure, and so is taken not to change HSE06's."], "on_the_method": {"known_error": "In our tests on 19 halides to which it gave over 6 eV, HSE06 was 2 eV narrower than the measured gap on average."}}, "run_times": {"this_property": ["HSE06 single point with band energies (60 atoms, 18 k-points, bands at 2 k-points): 51 s on 32 vCPUs (AMD EPYC).", "r²SCAN+SOC single point with band energies (60 atoms, 18 k-points, with a search for the band edges over many further k-points): 2.4 min on 16 vCPUs (AMD EPYC).", "Together these used 65 vCPU-minutes.", "Of these, the runs added for a study of the band edges with spin–orbit coupling (methods run: r²SCAN+SOC) used 38 vCPU-minutes.", "A calculation may also rest on runs that weren't added for it."]}}